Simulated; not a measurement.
{"formula": "BaCaPBr", "space_group": "R3m", "property": "band gap", "method": {"name": "HSE06, without phonons or spin–orbit coupling, but for the values that name the coupling", "program": "dft", "known_error": "In our tests on 150 semiconductors to which it gave 1 to 4 eV, HSE06 missed the measured gap by 0.3 eV on average, and was up to about 1 eV too narrow in ionic ones."}, "notes": ["Coordinates of k are in the reciprocal axes of the conventional cell."], "structure": {"cell": {"a": 4.43, "c": 22.268}, "sites": [["Ba", "3a", 0, 0, 0], ["Ca", "3a", 0, 0, 0.4731], ["P", "3a", 0, 0, 0.7461], ["Br", "3a", 0, 0, 0.229]], "relaxed_in": "r²SCAN+rVV10", "starting_structure": "a calculated one from the Alexandria database"}, "values": {"band_gap_eV": 2.07, "gap_type": "indirect", "valence_top_at": "Γ", "conduction_bottom_at": "zone-boundary point k = (0, 0.5, 1)", "least_direct_gap_eV": 2.22, "least_direct_gap_at": "zone-boundary point k = (0, 0.5, 1)", "band_gap_with_spin_orbit_eV": 2.05}, "ground_state": {"method": "r²SCAN+rVV10", "program": "dft", "energy_above_hull_meV_per_atom": 31, "band_gap_eV": 1.6, "magnetic_order": "none"}, "notes_on_the_results": {"notes": ["The gap with spin–orbit coupling is HSE06's, less the 0.02 eV that the coupling takes from the gap in r²SCAN on this structure."]}, "run_times": {"this_property": ["HSE06 single point with band energies (4 atoms, 75 k-points, bands at 4 k-points): 9 s on 16 vCPUs (Intel Xeon).", "r²SCAN single point, 2 runs (4 atoms): 5 s (75 k-points) and 10 s (338 k-points) on 4 vCPUs (Intel Xeon).", "r²SCAN single point with band energies, 2 runs (4 atoms, 75 k-points): 3 s (bands at 8 k-points) and 11 s (bands at 69 k-points) on 4 vCPUs.", "r²SCAN+SOC single point with band energies (4 atoms, 75 k-points, with a search for the band edges over many further k-points): 28 s on 16 vCPUs (Intel Xeon).", "Together these used 12 vCPU-minutes.", "Of these, the runs added for a study of the band edges with spin–orbit coupling (methods run: r²SCAN, r²SCAN+SOC) used 9.4 vCPU-minutes.", "A calculation may also rest on runs that weren't added for it."]}}